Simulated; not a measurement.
{"formula": "Tl2Cr2O7", "space_group": "P-1", "property": "spin–orbit splittings at the band edges", "method": {"name": "r²SCAN with spin–orbit coupling", "program": "dft", "known_error": "In our tests on 11 semiconductors with no atom heavier than tellurium, r²SCAN's split-off energies were typically 5% under the measured ones (in Carrier and Wei, arXiv:cond-mat/0403409), while its gaps are usually too narrow, and its spin splittings have had only one test against measurement (Sakano et al., arXiv:1205.3005)."}, "notes": ["The bands, and so the gap, were made self-consistent with spin–orbit coupling, with no atom moved.", "The crystal has an inversion, which with time reversal keeps every level twofold, so no band's spins are split.", "Coordinates of k are in the reciprocal axes of the conventional cell.", "The remaining notes are on the crystal's structure and ground state.", "The gap in r²SCAN is typically 20 to 30% too narrow, by our tests."], "values": {"r²SCAN_gap_without_the_coupling_eV": 2.28, "r²SCAN_gap_with_the_coupling_eV": 2.26, "valence_top_at": "near k = (0.42, −0.33, 0.12)", "conduction_bottom_at": "zone-boundary point k = (0.5, −0.5, 0.5)", "valence_spin_splitting_meV": 0, "valence_spin_splitting_coefficient_α_eV_Å": 0, "conduction_spin_splitting_meV": 0, "conduction_spin_splitting_coefficient_α_eV_Å": 0}, "structure": {"cell": {"a": 7.302, "b": 7.454, "c": 7.689, "alpha": 109.15, "beta": 91.57, "gamma": 109.14}, "sites": [["Tl", "2i", 0.1204, 0.0077, 0.2539], ["Tl", "2i", 0.3098, 0.5848, 0.7331], ["Cr", "2i", 0.1973, 0.5149, 0.247], ["Cr", "2i", 0.4205, 0.1243, 0.7785], ["O", "2i", 0.025, 0.3291, 0.0949], ["O", "2i", 0.1006, 0.6575, 0.3887], ["O", "2i", 0.2652, 0.1551, 0.6473], ["O", "2i", 0.3117, 0.425, 0.3618], ["O", "2i", 0.3249, 0.0871, 0.9549], ["O", "2i", 0.365, 0.6533, 0.1344], ["O", "2i", 0.4816, 0.9338, 0.6656]], "relaxed_in": "r²SCAN", "starting_structure": "a measured one from the Crystallography Open Database"}, "ground_state": {"method": "r²SCAN", "program": "dft", "energy_above_hull_meV_per_atom": 0, "magnetic_order": "none"}, "notes_on_the_results": {"notes": ["Without the coupling, neither edge is a threefold level that lies clear of the other bands, so no split-off energy is given."]}, "run_times": {"this_property": ["r²SCAN+SOC single point with band energies (22 atoms, 36 k-points, with a search for the band edges over many further k-points): 22 s on 16 vCPUs (AMD EPYC)."]}}